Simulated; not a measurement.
{"material": "amorphous Sn₆₈Al₁₈In₁₄ oxide", "nominal_atomic_percent": {"Al": 6.34, "In": 4.93, "O": 64.79, "Sn": 23.94}, "how_its_cells_were_made": "The learned potential PET-MAD-S 1.6 cooled 6 melts of about 100 atoms (starting temperature 3600 to 3900 K) at 78 to 85 K/ps, with its pressure corrected to DFT's, to 45% of their starting temperature, and then to 300 K in a few ps. VASP, in r²SCAN+rVV10 without spin, then relaxed each glass's atoms and volume at 0 K. Springs kept the hot anions from pairing. So fast a quench leaves more disorder than a real glass has, and the composition may really crystallise or unmix.", "cell": "Number 3 of 6. One cell's values scatter about the glass's.", "atoms_in_the_cell": {"Al": 7, "In": 5, "O": 66, "Sn": 24}, "structure": {"method": "A learned potential's quench, last relaxed in r²SCAN+rVV10 by our DFT code.", "cubic_cell_side_angstrom": 10.906, "positions_angstrom": {"Al": [[6.22, 8.13, 9.45], [5.44, 6.97, 6.8], [1.13, 10.14, 9.37], [8.76, 6.48, 6.53], [3.6, 3.11, 5.51], [3.96, 4.64, 8.32], [7.06, 4.33, 1.45]], "In": [[5.47, 1.39, 1.65], [8.62, 2.42, 10.43], [9.43, 6.94, 1.51], [0.83, 2.2, 4.06], [4.51, 6.43, 0.3]], "O": [[1.24, 6.8, 5.8], [9.28, 4.65, 6.1], [9.54, 10.85, 3.69], [10.38, 8.89, 1.77], [7.65, 8.83, 8.71], [5.44, 8.18, 3.47], [7.84, 7.99, 2.66], [7.61, 10.57, 1.6], [5.48, 8.71, 0.08], [7.62, 2.46, 1.42], [1.29, 0.56, 2.81], [2.78, 9.16, 6.35], [9.31, 0.79, 7.63], [4.82, 10.28, 5.48], [1.11, 3.03, 2.15], [5.87, 0.46, 7.69], [4.6, 10.32, 2.01], [10.25, 9.62, 9.7], [1.28, 8.32, 8.77], [0.85, 5.58, 8.44], [2.27, 1.96, 5.59], [5.17, 8.35, 7.99], [3.16, 10.0, 9.24], [8.05, 0.45, 10.06], [1.11, 1.14, 9.4], [7.65, 10.16, 6.13], [5.48, 5.37, 7.55], [9.63, 2.85, 3.55], [7.08, 7.16, 6.14], [3.35, 5.87, 2.16], [2.93, 7.88, 0.34], [3.12, 4.41, 6.68], [0.04, 5.9, 2.65], [6.19, 6.46, 9.88], [4.34, 7.02, 5.48], [10.71, 1.53, 5.8], [8.41, 6.08, 8.3], [9.88, 7.81, 7.22], [8.35, 8.15, 0.09], [8.05, 3.14, 8.4], [5.14, 3.55, 9.25], [0.67, 4.29, 4.69], [0.29, 3.22, 7.6], [5.95, 5.85, 1.7], [7.68, 4.34, 10.7], [6.55, 0.95, 3.5], [3.47, 6.02, 9.35], [2.96, 1.97, 0.5], [1.6, 10.33, 0.32], [0.81, 10.4, 7.53], [1.62, 5.08, 0.18], [6.29, 5.12, 4.35], [8.07, 1.78, 5.49], [2.28, 8.74, 3.37], [5.05, 0.62, 10.59], [10.58, 6.77, 10.52], [5.43, 3.44, 1.87], [9.96, 0.89, 1.13], [3.4, 1.17, 7.77], [5.18, 2.52, 5.64], [8.4, 5.17, 2.37], [3.27, 3.85, 3.92], [10.58, 2.99, 10.74], [10.9, 9.43, 5.17], [2.67, 3.42, 8.95], [9.03, 6.61, 4.68]], "Sn": [[6.9, 4.81, 8.93], [1.67, 4.87, 2.2], [4.17, 10.13, 7.49], [7.67, 10.74, 8.21], [1.37, 1.4, 7.34], [1.06, 1.39, 0.82], [9.19, 10.04, 0.44], [6.22, 0.88, 5.51], [1.69, 6.84, 9.99], [0.53, 9.69, 3.21], [7.05, 6.92, 4.11], [6.32, 9.11, 1.93], [9.22, 2.76, 6.82], [0.87, 3.9, 9.55], [9.4, 7.74, 9.21], [1.19, 5.0, 6.5], [8.47, 1.36, 2.83], [0.9, 8.48, 6.76], [3.61, 9.85, 0.27], [9.48, 10.83, 5.68], [4.78, 4.84, 3.15], [9.69, 4.83, 3.95], [3.9, 1.94, 9.62], [3.78, 8.69, 4.61]]}}, "density": {"method": "The volume that VASP's r²SCAN+rVV10 gave after the learned potential's quench.", "known_error": "It was 4% from the measured density (root mean square) in 45 oxide glasses and dense films.", "g_per_cm3": 5.98}, "thermal_conductivity": {"method": "Calculated by the harmonic theory of Allen and Feldman, in r²SCAN+rVV10 without spin, by our plane-wave PAW DFT code. That relaxed the cell's atoms again at its volume, to 0.003 eV/Å, and found its force constants by perturbation theory, at 500 eV and Γ. They were interpolated to 4×4×4 wavevectors, with the long-ranged forces of the Born charges. A mode's diffusivity sums its couplings to the others by the heat flux, and we gave that sum's delta function a Gaussian's standard deviation of 1.2 meV, which is four spacings of the lower half of the modes. The modes have Bose–Einstein statistics, and the structure is frozen at every temperature. Anharmonicity, the long free paths of sound waves, any electrons' heat and a film's interfaces are left out.", "known_error": "It usually reads low, and it failed its check on films. For about 55 bulk oxide glasses at room temperature, it gave a median 0.8 of the measured value, and 0.65 to 1.1 for eight in ten. About a quarter of those were measured as diffusivities, which we multiplied by our own heat capacities. For 19 oxide and nitride films the median was 0.8 too, but that range was 0.5 to 1.6, and it predicted the changes between one laboratory's films no better than assuming none. In–Zn and In–Ga–Zn oxides read 0.45 to 0.75, and no oxide of Hf or Zr could be checked. Other temperatures are nearly unchecked, and the cold values can be much lower still, as Si₃N₄'s was at 100 K.", "at_300_k_w_per_m_k": 0.756, "along_x_y_and_z_at_300_k_w_per_m_k": [0.772, 0.715, 0.781], "by_temperature_w_per_m_k": {"100 K": 0.399, "150 K": 0.537, "200 K": 0.635, "250 K": 0.706, "300 K": 0.756, "400 K": 0.819, "500 K": 0.854, "600 K": 0.875}}, "dielectric_response": {"method": "Perturbation theory in r²SCAN+rVV10 by our DFT code, on a shifted 2×2×2 mesh, with the ions' part from the harmonic modes at Γ. One soft mode can dominate that part in a cell.", "known_error": "These weren't themselves checked against measurements. In 356 oxide cells both constants were a median 2% above those of a method in VASP, whose static constant erred by about 25% against measured oxides. That one was 1.6 to 1.8 times too high for five of nine films with much La or Zr, and only 0.4 to 0.6 of the four highest measured constants, those of Nb₂O₅, SrTa₂O₆, LaLuO₃ and a bismuth borate.", "electronic_dielectric_constant": 3.97, "static_dielectric_constant": 14.5, "mean_born_charges_e": {"Al": 2.92, "In": 3.33, "O": -2.02, "Sn": 4.01}}, "run_times": ["r²SCAN+rVV10 relaxation, perturbation theory with a field and Allen–Feldman sums in our DFT code (102 atoms): 594 s on 16 vCPUs (AMD EPYC)."]}